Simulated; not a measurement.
{"formula": "HgSO4", "space_group": "Pmn2_1", "property": "spontaneous polarisation and its reversal", "method": {"name": "r²SCAN, by the Berry phase along a path from a relaxed non-polar structure, at 0 K", "program": "The DFT code, with our own scripts for that structure, the path, the branch and the barrier", "known_error": "In our tests on 22 ferroelectric phases, the polarisation at 0 K was typically 28% from the one measured at finite temperature and usually too high, by half or more in all five with barriers under 5 meV per atom. At worst it was 6.6 times the measured one in SrBi₂Ta₂O₉ and 3.5 times in Sn₂P₂S₆, or 1.9 and 2.3 times other published values, which we took up only after seeing those misses. No measurement tests the barrier or the field."}, "notes": ["The polarisation by this route is the change from the reference, a non-polar structure halfway to the reversed crystal, on the one branch that the Berry phase follows over 7 points of a path from there to the crystal, which are interpolated and not relaxed. It is the charge that this route carries, and one that moves other atoms, or turns whole molecules, can give another size or the opposite sign.", "The reference was relaxed with its symmetry held, and is given with its own axes, origin and order of sites.", "The reference is the top of the path. Another route could be easier.", "Of four far references that were found, DFT was given only the two that a learned potential, PET-OMat, chose after relaxing each itself. No value here is the potential's.", "References were sought only in the crystal's primitive cell. An antipolar order that needs a larger cell wasn't tried, and could lie far lower, even below the crystal.", "The tests that give the known error had no compound of Hg.", "The values leave out spin–orbit coupling.", "The remaining notes are on the crystal's structure and ground state.", "The gap in r²SCAN is typically 20 to 30% too narrow, by our tests."], "caution": "Some of these results are doubtful; see the notes after them.", "values": {"spontaneous_polarisation_μC_per_cm2": null, "switching_barrier_upper_bound_meV_per_atom": 67.3, "polar_well_depth_upper_bound_meV_per_atom": 67.3, "ideal_switching_field_upper_bound_MV_per_cm": null, "polarisation_by_this_route_μC_per_cm2": 5.6, "its_components_along_the_axes_μC_per_cm2": {"c": 5.6}, "quanta_between_branches_μC_per_cm2": {"c": 50.4}, "shifts_along_the_polarisation_Å": {"Hg": 0.07, "S": 0.02, "O1": -0.24, "O2": 0.38, "O3": -0.07}, "reference_band_gap_eV": 2.08, "reference_energy_above_the_crystal_meV_per_atom": 67.3, "reference_structure": {"space_group": "P2_1/m", "cell": {"a": 4.894, "b": 5.222, "c": 6.162, "beta": 94.56}, "sites": [["Hg", "2e", 0.2079, 0.25, 0.188], ["S", "2e", 0.3084, 0.25, 0.7245], ["O", "2e", 0.1258, 0.25, 0.5204], ["O", "2e", 0.5979, 0.25, 0.6851], ["O", "4f", 0.2381, 0.0217, 0.8586]]}}, "structure": {"cell": {"a": 6.627, "b": 4.797, "c": 4.849}, "sites": [["Hg", "2a", 0, 0.1758, 0], ["S", "2a", 0, 0.6768, 0.4889], ["O", "2a", 0, 0.3734, 0.4345], ["O", "2a", 0, 0.7145, 0.7909], ["O", "4b", 0.1775, 0.8139, 0.3566]], "relaxed_in": "r²SCAN", "starting_structure": "a measured one from the Crystallography Open Database"}, "ground_state": {"method": "r²SCAN", "program": "dft", "energy_above_hull_meV_per_atom": 0, "magnetic_order": "none"}, "notes_on_the_results": {"notes": ["The polarisation is given as this route's and not as the crystal's, since the route carries so little charge for its barrier that a field is unlikely to drive it.", "The shifts of the crystal's sites run from the reference to the crystal, and are measured from the mean of the O atoms. The largest shift in any direction is 0.84 Å, of O.", "No switching field is given, since the polarisation, as interpolated over 4 even steps, grows only slowly along part of the path, or falls there.", "The path has a gap at every point that was calculated.", "Another reference, in space group Pmmn, lies 461 meV per atom above the crystal. Its unrelaxed path's barrier is 461 meV per atom. By that route the polarisation would be 106 μC/cm² along +c, since other atoms end in other places, and so more or less charge is carried across the crystal.", "Another reference, in space group I4/mmm, lies 1060 meV per atom above the crystal. It gives no polarisation, since it has no gap, or one under 0.15 eV, in r²SCAN (whose gaps are usually too narrow).", "The search went on to far references, which take a large shear, or a shift of over 1.2 Å for some atom or 0.56 Å as a root mean square. Their paths' values are printed only for comparison, since a real crystal may well not switch by so long a route.", "A far one, in space group Pmmn, lies 520 meV per atom above the crystal. Its unrelaxed path's barrier is 520 meV per atom, and it carries 5.6 μC/cm²."]}, "run_times": {"this_property": ["r²SCAN relaxation, 6 runs (12 atoms): from 7 s (60 k-points, 2 steps) to 34 s (120 k-points, 5 steps) on 4 vCPUs, summing to 2.0 min.", "r²SCAN relaxation, 8 runs (12 atoms): from 4 s (280 k-points, 2 steps) to 16 s (252 k-points, 7 steps) on 16 vCPUs, summing to 81 s.", "r²SCAN single point with band energies, 3 runs (12 atoms): from 9 s (144 k-points, bands at 175 k-points) to 11 s (144 k-points, bands at 163 k-points) on 16 vCPUs (Intel Xeon), summing to 30 s.", "r²SCAN single point with band energies, 5 runs (12 atoms): from 8 s (144 k-points, bands at 15 k-points) to 11 s (144 k-points, bands at 11 k-points) on 4 vCPUs, summing to 50 s.", "r²SCAN single point with Berry-phase polarisation, 16 runs (12 atoms): from 14 s (294 k-points) to 36 s (528 k-points) on 4 vCPUs, summing to 6.0 min.", "r²SCAN single point with Berry-phase polarisation, 8 runs (12 atoms, 528 k-points): 9 to 24 s each on 16 vCPUs, summing to 2.1 min.", "The learned potential PET-OMat, screening of polarisation-switching paths (12 atoms, 4 paths): 28 s on 4 vCPUs (AMD EPYC).", "r²SCAN single point (12 atoms, 576 k-points): 23 s on 4 vCPUs (AMD EPYC).", "Together these used 1.7 vCPU-hours."]}}